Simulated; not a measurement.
{"series": "Ca through openings in monolayer 1H-MoSe₂", "what_changes": "the opening", "about": "These values are gathered from the members' own records, and the series may have further members that aren't given here. A pair of members is compared in the methods that have both. The methods disagree on it if two put it in opposite orders, each by more than any stated margin, and it's otherwise too close to tell if one is within that margin. Signs are counted likewise. A percentage is null where the mean size is within the margin. Agreement between methods doesn't show that they're right.", "quantities": [{"quantity": "the barrier for one neutral atom to pass through, from where it lands on the upper face (0 where it falls into the opening; a low one can hide a deep trap, as it leaves out the energy to get away), in eV", "methods_and_checks": ["Plane-wave PAW DFT in our DFT code, on a neutral, free-standing sheet. r²SCAN+rVV10 (in TaS₂ and NbS₂, rev-vdW-DF2) relaxed the minima and paths, which the learned potential PET-MAD-S 1.6 proposed, and the other functionals are single points at its structures. The barriers are unchecked, as we found no measured one for a metal's passage through a known opening. Against related measurements, mostly on supported sheets or bulk crystals, r²SCAN+rVV10 missed two of our marks. Taking a top under the free atom's energy plus 0.3 eV as passable, it gave 4 of 5 reported outcomes (3 of them inferred with DFT's help), but not the only one that was blocked, Au at bilayer silica. For K on graphene it gave a binding 46% (0.46 eV) stronger, and a height just over 7% lower, than those on graphite, against marks of 25% and 7%. It met our marks on 6 bond lengths in graphene's holes (1.2% off on average; 4 are EXAFS fits of N-doped carbon powders) and on adatoms' sites and magnetism (5 of 6 right, but not Co's site). The search can miss a lower path or minimum. A second one, with other random starts and twice the effort, moved 5 of 58 random cases' barriers by over 0.1 eV: one down by 0.4 eV (53%), and four up by 8 to 14%. Another learned potential led DFT to a barrier over 0.1 eV lower in 2 of 27 (by 4 to 5%), and to such a deeper minimum in 1 of 28 (by 7% of its binding). Cells about twice as large moved 10 barriers by 0.05 eV on average (1.5% of their mean, but 45% of the smallest), and their binding energies by up to 7%, though the cases that depend most on the k-mesh weren't among them. In 4 cases VASP, on the same structures, differed by up to 0.02 eV in the barrier (at most 8%) and up to 0.13 eV in the binding energy (29% of that one)."], "members": [{"member": "O in place of one Se of the upper face", "note": "In r²SCAN+rVV10 the cell's moment is 2 μB at the upper landing and 0 at the top, so the barrier assumes that the spin changes freely on the way.", "r²SCAN+rVV10": 4.17, "HSE06+rVV10": 3.9, "rev-vdW-DF2": 4.11, "RPBE": 3.8}, {"member": "no defect", "note": "In r²SCAN+rVV10 the cell's moment is 2 μB at the upper landing and 0 at the top, so the barrier assumes that the spin changes freely on the way.", "r²SCAN+rVV10": 3.95, "HSE06+rVV10": 3.66, "rev-vdW-DF2": 3.79, "RPBE": 4.03}, {"member": "one Mo vacancy", "note": "A trap lies on the path, out of which the atom has to climb about 2.2 eV in r²SCAN+rVV10, more than the barrier from above. In r²SCAN+rVV10 the opening holds the atom 4.9 eV more tightly than the perfect sheet does, so getting away costs more than passing.", "r²SCAN+rVV10": 0.37, "HSE06+rVV10": 0.14, "rev-vdW-DF2": 0.36, "RPBE": 0.37}, {"member": "one Se vacancy in the upper face", "note": "In r²SCAN+rVV10 the cell's moment is 2 μB at the upper landing and 0 at the top, so the barrier assumes that the spin changes freely on the way.", "r²SCAN+rVV10": 5.66, "HSE06+rVV10": 5.37, "rev-vdW-DF2": 5.41, "RPBE": 5.58}, {"member": "two Se vacancies, one in each face and as close as they can be", "r²SCAN+rVV10": 3.59, "HSE06+rVV10": 2.99, "rev-vdW-DF2": 3.75, "RPBE": 3.97}, {"member": "a vacancy of one Mo and three of its Se neighbours (cut from the upper face)", "note": "In r²SCAN+rVV10 the opening holds the atom 2.9 eV more tightly than the perfect sheet does, so getting away costs more than passing. At the top an electronic state lies 0.06 eV under the one that the band followed. Its energy is given, though the structure isn't that state's own saddle.", "r²SCAN+rVV10": 0.89, "HSE06+rVV10": 0.77, "rev-vdW-DF2": 1.04, "RPBE": 0.98}, {"member": "two neighbouring empty Se columns", "note": "In r²SCAN+rVV10 the cell's moment is 0 μB at the upper landing and 2 at the top, so the barrier assumes that the spin changes freely on the way. In r²SCAN+rVV10 the opening holds the atom 3.3 eV more tightly than the perfect sheet does, so getting away costs more than passing.", "r²SCAN+rVV10": 1.24, "HSE06+rVV10": 0.98, "rev-vdW-DF2": 1.41, "RPBE": 1.36}, {"member": "a vacancy of one Mo and all its six Se neighbours", "note": "In r²SCAN+rVV10 the cell's moment is 2 μB at the upper landing and 4 at the top, so the barrier assumes that the spin changes freely on the way. In r²SCAN+rVV10 the opening holds the atom 4.1 eV more tightly than the perfect sheet does, so getting away costs more than passing. ", "r²SCAN+rVV10": 0.31, "HSE06+rVV10": 0.2, "rev-vdW-DF2": 0.21, "RPBE": 0.25}], "agreement": {"margin": 0.1, "all methods": {"on_each_member's_sign": {"agree": 8, "disagree": 0}, "on_each_pair's_order": {"agree": 24}}, "HSE06+rVV10 against r²SCAN+rVV10": {"on_each_member's_sign": {"agree": 8, "disagree": 0}, "on_each_pair's_order": {"agree": 27, "disagree": 0, "too_close_to_tell": 1}, "mean_difference": -0.271, "mean_absolute_difference_as_percent_of_the_mean_size": 10.8, "mean_absolute_difference_in_changes_between_members_as_percent_of_their_mean_size": 6.6}, "rev-vdW-DF2 against r²SCAN+rVV10": {"on_each_member's_sign": {"agree": 8, "disagree": 0}, "on_each_pair's_order": {"agree": 26, "disagree": 0}, "mean_difference": -0.0125, "mean_absolute_difference_as_percent_of_the_mean_size": 5.3, "mean_absolute_difference_in_changes_between_members_as_percent_of_their_mean_size": 7.9}, "RPBE against r²SCAN+rVV10": {"on_each_member's_sign": {"agree": 8, "disagree": 0}, "on_each_pair's_order": {"agree": 24}, "mean_difference": 0.02, "mean_absolute_difference_as_percent_of_the_mean_size": 5.8, "mean_absolute_difference_in_changes_between_members_as_percent_of_their_mean_size": 10.0}}}, {"quantity": "the atom's binding energy in the deepest minimum that was found at the opening with the sheet's atoms in their places, from the free atom (positive where it binds), in eV", "methods_and_checks": ["Plane-wave PAW DFT in our DFT code, on a neutral, free-standing sheet. r²SCAN+rVV10 (in TaS₂ and NbS₂, rev-vdW-DF2) relaxed the minima and paths, which the learned potential PET-MAD-S 1.6 proposed, and the other functionals are single points at its structures. The barriers are unchecked, as we found no measured one for a metal's passage through a known opening. Against related measurements, mostly on supported sheets or bulk crystals, r²SCAN+rVV10 missed two of our marks. Taking a top under the free atom's energy plus 0.3 eV as passable, it gave 4 of 5 reported outcomes (3 of them inferred with DFT's help), but not the only one that was blocked, Au at bilayer silica. For K on graphene it gave a binding 46% (0.46 eV) stronger, and a height just over 7% lower, than those on graphite, against marks of 25% and 7%. It met our marks on 6 bond lengths in graphene's holes (1.2% off on average; 4 are EXAFS fits of N-doped carbon powders) and on adatoms' sites and magnetism (5 of 6 right, but not Co's site). The search can miss a lower path or minimum. A second one, with other random starts and twice the effort, moved 5 of 58 random cases' barriers by over 0.1 eV: one down by 0.4 eV (53%), and four up by 8 to 14%. Another learned potential led DFT to a barrier over 0.1 eV lower in 2 of 27 (by 4 to 5%), and to such a deeper minimum in 1 of 28 (by 7% of its binding). Cells about twice as large moved 10 barriers by 0.05 eV on average (1.5% of their mean, but 45% of the smallest), and their binding energies by up to 7%, though the cases that depend most on the k-mesh weren't among them. In 4 cases VASP, on the same structures, differed by up to 0.02 eV in the barrier (at most 8%) and up to 0.13 eV in the binding energy (29% of that one)."], "members": [{"member": "O in place of one Se of the upper face", "r²SCAN+rVV10": 2.61, "HSE06+rVV10": 2.39, "rev-vdW-DF2": 2.15, "RPBE": 1.45}, {"member": "no defect", "r²SCAN+rVV10": 1.43, "HSE06+rVV10": 1.22, "rev-vdW-DF2": 1.02, "RPBE": 0.44}, {"member": "one Mo vacancy", "r²SCAN+rVV10": 6.36, "HSE06+rVV10": 6.41, "rev-vdW-DF2": 5.67, "RPBE": 4.92}, {"member": "one Se vacancy in the upper face", "r²SCAN+rVV10": 4.05, "HSE06+rVV10": 4.06, "rev-vdW-DF2": 3.36, "RPBE": 2.85}, {"member": "two Se vacancies, one in each face and as close as they can be", "r²SCAN+rVV10": 3.59, "HSE06+rVV10": 3.52, "rev-vdW-DF2": 3.08, "RPBE": 2.51}, {"member": "a vacancy of one Mo and three of its Se neighbours (cut from the upper face)", "note": "At the top an electronic state lies 0.06 eV under the one that the band followed. Its energy is given, though the structure isn't that state's own saddle.", "r²SCAN+rVV10": 4.33, "HSE06+rVV10": 4.33, "rev-vdW-DF2": 3.84, "RPBE": 3.32}, {"member": "two neighbouring empty Se columns", "r²SCAN+rVV10": 4.77, "HSE06+rVV10": 4.53, "rev-vdW-DF2": 4.24, "RPBE": 3.58}, {"member": "a vacancy of one Mo and all its six Se neighbours", "r²SCAN+rVV10": 5.49, "HSE06+rVV10": 5.03, "rev-vdW-DF2": 5.02, "RPBE": 4.65}], "agreement": {"margin": 0.1, "all methods": {"on_each_member's_sign": {"agree": 8, "disagree": 0}, "on_each_pair's_order": {"agree": 28, "disagree": 0}}, "HSE06+rVV10 against r²SCAN+rVV10": {"on_each_member's_sign": {"agree": 8, "disagree": 0}, "on_each_pair's_order": {"agree": 28, "disagree": 0}, "mean_difference": -0.142, "mean_absolute_difference_as_percent_of_the_mean_size": 3.9, "mean_absolute_difference_in_changes_between_members_as_percent_of_their_mean_size": 10.7}, "rev-vdW-DF2 against r²SCAN+rVV10": {"on_each_member's_sign": {"agree": 8, "disagree": 0}, "on_each_pair's_order": {"agree": 28, "disagree": 0}, "mean_difference": -0.531, "mean_absolute_difference_as_percent_of_the_mean_size": 13.0, "mean_absolute_difference_in_changes_between_members_as_percent_of_their_mean_size": 6.3}, "RPBE against r²SCAN+rVV10": {"on_each_member's_sign": {"agree": 8, "disagree": 0}, "on_each_pair's_order": {"agree": 28, "disagree": 0}, "mean_difference": -1.11, "mean_absolute_difference_as_percent_of_the_mean_size": 27.3, "mean_absolute_difference_in_changes_between_members_as_percent_of_their_mean_size": 11.1}}}]}